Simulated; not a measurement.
{"formula": "SrCa4Pd5", "space_group": "P4/mmm", "property": "Bader charges", "method": {"name": "r²SCAN, with Bader's analysis of the density", "program": "our DFT code", "known_error": "In our tests on over 100 crystals, our DFT code's and VASP's mean charges of an element differed by 0.01 e in the median, and by about 0.3 e at most, in perchlorates, where our DFT code's match a calculation with all the electrons."}, "notes": ["A Bader charge is not an oxidation state: in a salt it's usually smaller, and in an alloy it also counts how the atoms share the space.", "Our own script averages the atoms' charges, and gives any maximum of the density on a bond between two like atoms of a non-metal or metalloid to those atoms.", "Electrons between the atoms, as in an electride, count as an atom's unless the density has a maximum there."], "structure": {"cell": {"a": 3.55, "c": 17.645}, "sites": [["Sr", "1a", 0, 0, 0], ["Ca", "2g", 0, 0, 0.2062], ["Ca", "2g", 0, 0, 0.402], ["Pd", "1d", 0.5, 0.5, 0.5], ["Pd", "2h", 0.5, 0.5, 0.1144], ["Pd", "2h", 0.5, 0.5, 0.3045]], "relaxed_in": "r²SCAN", "starting_structure": "a calculated one from the Alexandria database"}, "values": {"mean_charges_e": {"Sr": 1.28, "Ca": 1.34, "Pd": -1.33}, "mean_basin_volumes_Å3": {"Sr": 18.9, "Ca": 13.5, "Pd": 29.9}}, "ground_state": {"method": "r²SCAN", "program": "our DFT code", "energy_above_hull_meV_per_atom": 29, "magnetic_order": "none"}, "run_times": {"this_property": ["Our DFT code, r²SCAN single point with Bader charges (10 atoms, 392 k-points): 24 s on 4 vCPUs (AMD EPYC)."]}}